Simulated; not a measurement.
{"formula": "CaZnVF6", "space_group": "P-31c", "property": "Bader charges", "method": {"name": "r²SCAN+U (U = 1 eV on V), with Bader's analysis of the density", "program": "our DFT code", "known_error": "In our tests on over 100 crystals, our DFT code's and VASP's mean charges of an element differed by 0.01 e in the median, and by about 0.3 e at most, in perchlorates, where our DFT code's match a calculation with all the electrons."}, "notes": ["A Bader charge is not an oxidation state: in a salt it's usually smaller, and in an alloy it also counts how the atoms share the space.", "Our own script averages the atoms' charges, and gives any maximum of the density on a bond between two like atoms of a non-metal or metalloid to those atoms.", "The remaining notes are on the crystal's structure and ground state.", "In our tests on five chlorides and bromides, the gap in r²SCAN with a U was up to 1.5 eV too narrow. We have tested no fluoride, whose gap may be several eV too narrow.", "r²SCAN+U can choose the wrong magnetic order, or give one to a crystal that really has none."], "caution": "The crystal's structure or ground state is in some doubt; see the notes after the results.", "structure": {"cell": {"a": 5.331, "c": 9.693}, "sites": [["Ca", "2b", 0, 0, 0], ["Zn", "2c", "1/3", "2/3", 0.25], ["V", "2d", "2/3", "1/3", 0.25], ["F", "12i", 0.0074, 0.3512, 0.1367]], "relaxed_in": "r²SCAN+U (U = 1 eV on V)", "starting_structure": "a calculated one from the Alexandria database"}, "values": {"mean_charges_e": {"Ca": 1.71, "Zn": 1.51, "V": 1.61, "F": -0.81}, "mean_basin_volumes_Å3": {"Ca": 12.0, "Zn": 8.5, "V": 10.4, "F": 14.7}}, "ground_state": {"method": "r²SCAN+U", "program": "our DFT code", "energy_above_hull_meV_per_atom": 27, "magnetic_order": "ferromagnetic", "kind_of_order_is_decided_in_this_method": false}, "notes_on_the_results": {"notes": ["The remaining notes are on the crystal's structure and ground state.", "The magnetic order is undecided, since the lowest states are too close to rank with confidence.", "The gap depends on the order: in r²SCAN+U and on the same k-points, another state, with opposed spins and no net moment, has a gap that is 0.09 eV wider."]}, "run_times": {"this_property": ["Our DFT code, r²SCAN+U single point with Bader charges (18 atoms, 196 k-points, spin-polarised): 15 s on 16 vCPUs (AMD EPYC)."]}}